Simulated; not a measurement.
{"formula": "Cs2Pu2Cl7", "space_group": "Cmmm", "property": "orbital make-up of the electronic states", "method": {"name": "r²SCAN+U (U = 1 eV on Pu), with Löwdin's projections of the states", "program": "dft", "known_error": "We haven't tested it with a U on an f shell, and without a U another choice of orbitals often changes a share by 10 to 60% of itself, and typically moves a centre by 0.1 eV, or by 0.3 for an early metal's d and 0.7 for a metal's p."}, "notes": ["The DFT code projects the states on free atoms' orbitals, made orthogonal by Löwdin's method, and our own script averages over energy, so counts and shares are approximate.", "A shell's centre is the mean energy of the middle 80% of its filled states, over all its element's atoms, and its marks are the means around their 10% and 90% points. Its count includes its share of the bonds, so a formally empty shell has one too.", "Energies are from the Fermi level, and states are counted down to −12 eV, or −17 for Cs 5p, Pu 6d and Cl 3p. A shell may have gaps between its marks, so its centre is a mean and needn't be a level. Weight in a distant band can pull a mark far out, and the centre too.", "The U lowers the filled states of the shell that it acts on and raises the empty ones, so these figures depend on its size.", "In reality the 5f states of Pu are much changed by spin–orbit coupling and by correlation, which are left out, so their figures are only a rough guide.", "Densities of states are of both spins, and are converged to about 5%, except beside narrow peaks and in dips. Those at the Fermi level are averaged over about 0.1 eV, so beside a steep edge they take in its tail.", "The empty d shell of Cs isn't projected on, though those of Ca, Sr and Ba are. So the other atoms' figures take in part of that weight, and can read up to about a fifth higher than they would beside one of those three.", "The rest of the states lies in shells that aren't named, such as most elements' outer s, or in no orbital, as between the atoms. Most metals' empty p shells aren't projected on, so their neighbours' counts and shares take in part of that weight.", "The d shell of Pu is wide enough to take in part of the neighbours' states, so its weight in the filled states and at the Fermi level can be too high.", "These states are calculated without spin–orbit coupling, which would split Cs 5p.", "The remaining notes are on the crystal's structure and ground state.", "In our tests, r²SCAN+U put plutonium's dihalides, Pu₂Cl₅ and Pu₂Br₅ 40 to 110 meV per atom below mixtures of the metal and the trihalide. That is doubtful, since a study of the phase diagram of Pu and PuCl₃ found no lower chloride (Los Alamos report LADC-5728).", "The ground state's moments on plutonium are the spins alone, without the orbital moments that spin–orbit coupling brings. The real moments on plutonium, and their order, may be quite different, and in many such metals they vanish.", "r²SCAN+U can choose the wrong magnetic order, or give one to a crystal that really has none."], "caution": "The crystal's structure or ground state is in some doubt; see the notes after the results.", "structure": {"cell": {"a": 9.103, "b": 10.631, "c": 7.801}, "sites": [["Cs", "4g", 0.2766, 0, 0], ["Pu", "4j", 0, 0.2204, 0.5], ["Cl", "2c", 0.5, 0, 0.5], ["Cl", "4k", 0, 0, 0.2855], ["Cl", "8m", 0.25, 0.25, 0.2763]], "relaxed_in": "r²SCAN+U (U = 1 eV on Pu)", "starting_structure": "a calculated one from the Alexandria database"}, "values": {"filled_shells": {"Cs 5p": {"electrons_per_atom": 6.0, "centre_eV": -10.04, "lower_mark_eV": -10.4, "upper_mark_eV": -9.8}, "Pu 6d": {"electrons_per_atom": 1.2, "centre_eV": null, "lower_mark_eV": null, "upper_mark_eV": -4.7}, "Pu 5f": {"electrons_per_atom": 5.6, "centre_eV": -1.39, "lower_mark_eV": -2.3, "upper_mark_eV": -0.6}, "Cl 3p": {"electrons_per_atom": 5.5, "centre_eV": -4.98, "lower_mark_eV": -5.9, "upper_mark_eV": -4.1}}, "states_at_the_fermi_level_per_eV_per_atom": 0.76, "mean_states_per_eV_per_atom_in_ranges_from_the_fermi_level": {"−1.5 to 0 eV": 0.31, "−0.3 to 0 eV": 0.3, "0 to 0.3 eV": 0.31, "0 to 1.5 eV": 0.2}, "shares_at_the_fermi_level_percent": {"Pu 5f": 96, "Cl 3p": 2, "Pu 6d": 1, "the rest": 1}, "states_at_the_fermi_level_per_eV_per_atom_of_its_element": {"Pu 6d": 0.043, "Pu 5f": 4.0, "Cl 3p": 0.025}}, "ground_state": {"method": "r²SCAN+U", "program": "dft", "energy_above_hull_meV_per_atom": 17, "magnetic_order": "ferromagnetic", "kind_of_order_is_decided_in_this_method": false}, "notes_on_the_results": {"notes": ["Part of Pu 6d lies far down, among the s bands, which pull its lower mark down to −14.2 eV, and can pull its centre too, which comes out at −6.09 eV, so neither is given as a value.", "Within 1.5 eV of the Fermi level the density of states, per eV and atom and averaged over about 0.1 eV, is highest (1.46) at −1.00 eV. It stays above half of that from −1.13 to −0.88 eV. Unaveraged, it is under 0.002, as in a gap or a very light band, from about −0.92 to −0.12 eV.", "The remaining notes are on the crystal's structure and ground state.", "The magnetic order is undecided, since the lowest states are too close to rank with confidence.", "The electrons with a U may settle in several states, and this is the lowest that a search found in this cell.", "The crystal comes out as a metal with its U, which suits insulators: a U favours moments, and an order of charges or orbitals that would open a gap can be missed."]}, "run_times": {"this_property": ["r²SCAN+U single point with density of states (11 atoms, 5×5×5 k-mesh, 900-point k-mesh for the density of states, spin-polarised): 55 s on 16 vCPUs (Intel Xeon)."]}}